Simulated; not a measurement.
{"formula": "PbZrS3", "space_group": "Pnma", "property": "Seebeck coefficient against doping and temperature", "of": {"carriers": "holes"}, "method": {"name": "Boltzmann equation at a constant relaxation time, on r²SCAN's bands with spin–orbit coupling", "program": "The DFT code and BoltzTraP2 26.3.1", "known_error": "In our only tests with gaps over 1 eV in r²SCAN, on three oxides and TiCoSb, whose gaps reach 2.2 eV, it fell short of all 14 measured coefficients, typically by a third. Our checks add no k-points between the lines that a note describes, so a value can occasionally be off by several times what they show, above all where many bands cross near an edge, as in a supercell."}, "notes": ["Each mass is that of one parabolic band with as many holes and the same conductivity or Seebeck coefficient.", "The values without an axis are for grains of all orientations side by side.", "While one sign of carrier conducts, the coefficient depends on how the relaxation time changes with energy, and not on its length. The second set of values has scattering in proportion to the density of states, which in doped crystals missed measurements by more, nearly always falling short, and sometimes had the wrong sign.", "The highest power factor is sought among the dopings of 10¹⁷ to 10²¹ per cm³ that give the coefficient the carriers' own sign, and leave the Fermi level within 0.5 eV of the gap.", "Doping only moves the Fermi level in the static crystal's bands, which is crude at 10²¹ per cm³. Phonon drag and polarons are left out, and whether the crystal can be so doped or so heated isn't calculated."], "caution": "The crystal's structure or ground state is in some doubt; see the notes after the results.", "values": {"net_doping_per_cm3": [1e+18, 1e+19, 1e+20, 1e+21], "seebeck_coefficient_microvolt_per_K": {"300 K": [566, 369, 187, 46], "600 K": [658, 460, 265, 95], "900 K": [710, 513, 316, 139]}, "seebeck_coefficient_with_scattering_by_density_of_states_microvolt_per_K": {"300 K": [503, 307, 134, 22], "600 K": [604, 406, 215, 55], "900 K": [655, 458, 263, 85]}, "seebeck_coefficient_by_axis_microvolt_per_K": {"a": {"300 K": [551, 355, 178, 31], "600 K": [645, 447, 253, 81], "900 K": [694, 497, 300, 121]}, "b": {"300 K": [584, 388, 202, 57], "600 K": [675, 477, 281, 104], "900 K": [724, 527, 330, 148]}, "c": {"300 K": [547, 350, 157, 7], "600 K": [613, 414, 218, 76], "900 K": [675, 478, 283, 136]}}, "conductivity_over_relaxation_time_1e18_per_ohm_m_s": {"300 K": [0.023, 0.23, 2.1, 16], "600 K": [0.019, 0.19, 1.8, 15], "900 K": [0.016, 0.16, 1.6, 13]}, "conductivity_over_relaxation_time_by_axis_1e18_per_ohm_m_s": {"a": {"300 K": [0.027, 0.27, 2.4, 15], "600 K": [0.02, 0.2, 1.9, 14], "900 K": [0.016, 0.16, 1.6, 12]}, "b": {"300 K": [0.032, 0.32, 3.2, 30], "600 K": [0.03, 0.3, 3.0, 27], "900 K": [0.028, 0.28, 2.8, 25]}, "c": {"300 K": [0.0096, 0.095, 0.85, 2.3], "600 K": [0.0059, 0.059, 0.54, 2.6], "900 K": [0.0041, 0.041, 0.39, 2.6]}}, "undoped_seebeck_coefficient_microvolt_per_K": {"900 K": -214}, "undoped_seebeck_coefficient_with_scattering_by_density_of_states_microvolt_per_K": {"900 K": -56}, "undoped_seebeck_coefficient_by_axis_microvolt_per_K": {"a": {"900 K": 94}, "b": {"900 K": -361}, "c": {"900 K": null}}, "undoped_conductivity_over_relaxation_time_1e18_per_ohm_m_s": {"900 K": 0.0007}, "undoped_conductivity_over_relaxation_time_by_axis_1e18_per_ohm_m_s": {"a": {"900 K": 0.00051}, "b": {"900 K": 0.0015}, "c": {"900 K": 0.00011}}, "undoped_carriers_of_each_sign_per_cm3": {"900 K": 1.8e+16}, "fermi_level_below_the_valence_band_top_eV": {"300 K": [-0.11, -0.05, 0.02, 0.17], "600 K": [-0.27, -0.15, -0.03, 0.16], "900 K": [-0.46, -0.28, -0.1, 0.13]}, "conductivity_mass_in_electron_masses": {"300 K": [1.2, 1.2, 1.3, 1.8], "600 K": [1.5, 1.5, 1.5, 1.9], "900 K": [1.8, 1.8, 1.8, 2.1]}, "seebeck_mass_in_electron_masses": {"300 K": [1.8, 1.8, 1.8, 1.5], "600 K": [1.8, 1.8, 1.8, 1.7], "900 K": [1.8, 1.8, 1.8, 1.8]}, "highest_power_factor_over_relaxation_time_1e10_W_per_m_K2_s": {"300 K": 7.9, "600 K": 16, "900 K": 26}, "doping_at_that_power_factor_per_cm3": {"300 K": 2e+20, "600 K": 4e+20, "900 K": 7e+20}, "seebeck_coefficient_at_that_power_factor_microvolt_per_K": {"300 K": 140, "600 K": 165, "900 K": 159}, "gap_of_these_bands_eV": 1.58}, "structure": {"cell": {"a": 9.239, "b": 3.801, "c": 14.027}, "sites": [["Pb", "4c", 0.026, 0.25, 0.1734], ["Zr", "4c", 0.1659, 0.25, 0.5482], ["S", "4c", 0.0084, 0.25, 0.3952], ["S", "4c", 0.1708, 0.25, 0.9897], ["S", "4c", 0.2717, 0.25, 0.714]], "relaxed_in": "r²SCAN", "starting_structure": "a measured one from the Crystallography Open Database"}, "ground_state": {"method": "r²SCAN", "program": "dft", "energy_above_hull_meV_per_atom": 0, "magnetic_order": "none"}, "notes_on_the_results": {"notes": ["The bands have a gap of 1.58 eV, against a gap of 1.59 eV without spin–orbit coupling.", "The sums count the calculated bands' states within 1.2 eV of the band edges, with BoltzTraP2's limit on the Fermi function's argument (fd._FD_XMAX) set to 60. For the second set, our script finds the mean squared velocity at each energy in bins of 0.005 meV, on up to eight randomly shifted k-meshes.", "BoltzTraP2 interpolated the bands from 594 k-points that symmetry leaves distinct, and misses further points near the edges by about 1 meV. The crystal's lattice planes lie up to 14.0 Å apart, so each k-point near a band edge was put on a line of 16 across the zone, at right angles to those planes. As a check, the sums were repeated with lines of half as many, and with a Fourier series that is smoother from one line to the next, each time with other random shifts. That changes the given tables of Seebeck coefficients and conductivities by 3% or less, with a coefficient's size taken as at least 86 μV/K and at most 500. Any that it changes by over 5%, or doesn't give, is null, as is an axis's coefficient wherever its conductivity is. So is any mass or power factor that rests on one, or itself changes by over 10%, or whose best doping isn't settled.", "The undoped values hang on the gap, and the coefficient above all on the assumption that electrons and holes have the same relaxation time. At 900 K they hold only for a perfect crystal, since a real one's defects can outnumber so few carriers. At 300 and 600 K so few carriers cross the gap that they aren't given.", "The remaining notes are on the crystal's structure and ground state.", "Spin–orbit coupling narrows the gap in r²SCAN little, if at all. In our tests on such compounds of Pb, Bi or Po, that gap was typically 20 to 30% narrower than HSE06's, which may itself be too wide."]}, "run_times": {"this_property": ["r²SCAN+SOC single point with band energies, 3 runs (20 atoms, 20 k-points): from 21 s (bands at 24 k-points) to 85 s (bands at 123 k-points) on 16 vCPUs (AMD EPYC), summing to 2.8 min.", "r²SCAN+SOC single point with band energies, 2 runs (20 atoms, 20 k-points, bands at 198 k-points): 4.0 to 4.2 min each on 16 vCPUs (Intel Xeon).", "BoltzTraP2, band interpolation and Boltzmann transport, 3 runs (20 atoms, 20 bands): from 10 s (315 irreducible k-points) to 16 s (594 irreducible k-points) on 4 vCPUs (AMD EPYC), summing to 42 s.", "Together these used 3.0 vCPU-hours."]}}